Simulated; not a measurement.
{"formula": "KPm2AgS4", "space_group": "Cmcm", "property": "refractive index and optical absorption", "method": {"name": "r²SCAN+rVV10 by independent particles, moved to HSE06's gap, without excitons, local fields, phonons or spin–orbit coupling", "program": "our DFT code", "known_error": "We have no test with 4f electrons held in the core, and in our tests on 54 other crystals with direct gaps over 1.2 eV, it missed the refractive index measured below the gap by 3% on average."}, "notes": ["The 4f electrons of Pm are held in the core, so every transition from or to them is missing, and the real crystal can absorb light below these onsets.", "The onsets share the error of HSE06's gap. In our tests on 80 compounds of Cu or Ag, HSE06 missed the measured gap by 0.35 eV on average, and was usually too narrow.", "Coordinates of k are in the reciprocal axes of the conventional cell.", "The remaining notes are on the crystal's structure and ground state.", "Pm is calculated as trivalent, with its 4f electrons held in the core, so their moment and levels are left out. Its PAW file is pslibrary's, regenerated with an added f projector that was set by agreement with VASP.", "r²SCAN+rVV10 puts Cu's and Ag's filled d levels too high, so such a compound's gap is typically 0.6 to 1.1 eV too narrow, and can close."], "structure": {"cell": {"a": 4.107, "b": 13.612, "c": 14.277}, "sites": [["K", "4c", 0, 0.1159, 0.25], ["Ag", "4c", 0, 0.8399, 0.25], ["Pm", "8f", 0, 0.3676, 0.0656], ["S", "4a", 0, 0, 0], ["S", "4c", 0, 0.4459, 0.25], ["S", "8f", 0, 0.2667, 0.6067]], "relaxed_in": "r²SCAN+rVV10", "starting_structure": "a calculated one from the Alexandria database"}, "values": {"refractive_index_at_long_wavelengths": 2.38, "electronic_permittivity": 5.69, "refractive_index_at_589_nm": 2.55, "refractive_index_at_589_nm_by_polarisation": {"along a": 2.56, "along b": 2.49, "along c": 2.58}, "birefringence_at_long_wavelengths": 0.078, "birefringence_at_589_nm": 0.091, "abbe_number": null, "onset_of_direct_absorption_at_1_per_μm_eV": 2.48, "onset_above_band_gap_eV": 0.38, "onset_of_direct_absorption_at_10_per_μm_eV": 3.46, "direct_absorption_at_589_nm_per_μm": 0, "efficiency_of_an_ideal_solar_cell_0.5_μm_thick_by_direct_absorption_percent": 9.7}, "ground_state": {"method": "r²SCAN+rVV10", "program": "our DFT code", "energy_above_hull_meV_per_atom": 9, "magnetic_order_without_4f_moments": "none"}, "notes_on_the_results": {"notes": ["Every transition is moved up by 0.60 eV, which makes the least direct gap 2.23 eV, as in HSE06. The band gap in HSE06 is 2.10 eV, and without phonons nothing is absorbed between the two.", "The transition across r²SCAN+rVV10's least direct gap, at the zone-boundary point k = (0, 1, 0), is forbidden or nearly so: its Kane energy 2|p|²/m is under 0.01 eV. The first transition at that point whose mean Kane energy is 1 eV or more lies 1.01 eV higher.", "Some polarisation reaches 1 per μm at 2.43 eV, and at 2.51 eV all of them do, a spread of 0.08 eV. By axis, it is first reached at 2.51 eV along a, 2.48 eV along b and 2.43 eV along c.", "Up to 9 eV, the mean ε₂, smoothed by 0.1 eV, has peaks of 9.3 at 4.5 eV and 7.0 at 6.7 eV.", "The mean index rises by 0.1490 from 656 to 486 nm, for an Abbe number of 10.4, which doesn't count, since the crystal absorbs at or near those wavelengths.", "Sunlight (AM1.5G) offers 12.5 mA/cm² above the band gap of 2.10 eV, of which a film 500 nm thick on a mirror, with no reflection at its front, absorbs 5.9 by direct transitions. With only the radiative loss of a perfect absorber with that gap, a film's efficiency would be 9.7%."]}, "run_times": {"this_property": ["Our DFT code, HSE06 single point with band energies (16 atoms, 24 k-points, bands at 2 k-points): 2.3 min on 16 vCPUs (Intel Xeon).", "Our DFT code, r²SCAN+rVV10 single point with independent-particle optics (16 atoms, 48 k-points, 24-point k-mesh for the optics, 167 bands, k·p interpolation between the k-points): 2.6 min on 4 vCPUs (Intel Xeon).", "Our DFT code, r²SCAN+rVV10 single point with independent-particle optics (16 atoms, 48 k-points, 1 k-point for the optics, 48 empty bands): 48 s on 4 vCPUs (Intel Xeon).", "Together these used 50 vCPU-minutes."]}}